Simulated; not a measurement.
{"title": "Diffusion of Ir through TiC, by Ti vacancies", "series": ["Guests in TiC, on the Ti site", "Ir in conducting carbides, on a metal's site"], "method": "Plane-wave PAW DFT in our DFT code, in a neutral periodic cell of the ideal crystal, of fixed size, at 0 K, with no zero-point energy or spin–orbit coupling. The learned potentials PET-MAD-S 1.6 and PET-OMat-S 1.0 proposed starting structures, and give none of the values. r²SCAN relaxed them with quicker settings: a 2×2×2 k-mesh, a smearing of 0.2 eV, coarser grids, larger cores for a host's late metals, and plane waves that fade out around 390 eV. r²SCAN's energies are single points at those structures, on a 6×6×6 mesh (interpolated from a coarser one) with that cutoff at 570 eV and a search for lower electronic and magnetic states, and are extrapolated from a smearing of 0.1 eV to none. PBEsol, RPBE and optB86b-vdW gave single points on the coarse mesh, with spin only where r²SCAN has moments and with those structures stretched to each one's own lattice, and take r²SCAN's correction for the mesh.", "search": "As the barrier was high, each potential led a search of its own. In the one that is kept, the potential found 75 forms and tried 210 paths between them. Over both, r²SCAN made 81 relaxations, screened the saddles that could matter by single points, and made 56 climbing-image elastic bands, from bent starts. No saddle's vibrations were calculated. The search allows one vacancy, within 5.6 Å of the guest, and at most one host atom on a wrong site, so it leaves out clusters of vacancies. This is diffusion through the perfect lattice, while in a real film grain boundaries are often much faster.", "definitions": "The migration barrier is the highest saddle of the lowest path found on which the guest can travel without end, over the defect's lowest form. The pair has to travel as a whole, so the vacancy must also get round the guest, or leave it and come back. A binding energy is positive where the two attract. The activation energies are the highest saddle over the lone guest on its site, with and without the cost of making the vacancy, and hold at low temperature while few guests are paired. But where a vacancy costs less than the binding energy, most guests on these sites are paired in equilibrium, so the one with equilibrium vacancies counts from the pair, and equals the migration barrier. Clusters aren't allowed for. A guest that prefers another sort of site has to pay that difference too. A removed host atom goes to a reservoir at either of two limits. Each is where the host meets that pure element (hexagonal close-packed Ti; diamond) or, if that comes first, where the other element's vacancies cost nothing. Each method has its own limits, which are named as in r²SCAN. These are outer bounds, which ignore antisites, the host's other compounds and any that the guest would form. A relaxation volume is by how much the defect would swell a free crystal, and directions are on the conventional cell's three axes.", "known_errors": "Against measurements, the main method's activation energies with equilibrium vacancies, taken at a pure element's chemical potential or midway between the two and not at these records' narrower limits, were 51% off on average (2.25 eV, and at worst 101% too high, for Mo in MoSi₂) for 10 cases in TiC, ZrC, NbC, NiAl, MoSi₂, TiSi₂, CoSi₂ and TiN, and 9 were too high. That misses our mark for the values. The other functionals erred alike. The cell's size and the search's limits explain a part. The rest, which wasn't tested, is probably that real samples are off stoichiometry, and diffuse by clusters of defects or along boundaries. So diffusion in a real film may be many decades faster. The barrier wasn't checked apart from the other terms. In tests, a final mesh 1.6 times as dense moved 9 barriers by 0.01 eV on average (0.4% of their size, and 0.03 eV at most), and 21 vacancies' formation energies by 0.03 eV on average (1.4% of their size, and 0.13 eV at most). Cells of twice the size moved 14 barriers by 0.09 eV on average (3.0% of their size, and 0.39 eV at most), and 12 vacancies' formation energies by 0.07 eV on average (2.3% of their size, and 0.29 eV at most). VASP in our DFT code's place moved 7 barriers by 0.01 eV on average (0.3% of their size, and 0.02 eV at most), and 4 vacancies' formation energies by 0.01 eV on average (0.3% of their size, and 0.02 eV at most). The search can miss a lower path or form. Of 53 routes that a test searched again, twice as hard and with other potentials, 4 ended with a saddle or a resting form over 0.1 eV lower, and 2 with one that much higher, by up to 23% of the barrier. Binding energies are less sure in proportion. The denser mesh moved 7 of them by 0.03 eV on average (9% of their size, and 0.06 eV at most), and the larger cells moved 10 by 0.04 eV (10%, and 0.14 eV at most).", "host": {"name": "TiC", "structure": "rock salt", "space_group": "Fm-3m (225)", "r²SCAN lattice constants, Å": [4.328, 4.328, 4.328], "r²SCAN bulk modulus, GPa": 263, "supercell": "128 sites, at least 12.24 Å from their images", "formation energy, eV per atom": {"r²SCAN": -1.04, "PBEsol": -0.93, "RPBE": -0.88, "optB86b-vdW": -0.97}, "r²SCAN mean Bader charges, e": {"Ti": 1.79, "C": -1.79}, "r²SCAN chemical potentials, in eV from the pure elements'": {"Ti-rich (where C vacancies cost nothing)": {"Ti": -1.29, "C": -0.8}, "C-rich": {"Ti": -2.09, "C": 0.0}}}, "values": {"migration barrier, eV": {"r²SCAN": 6.63, "PBEsol": 7.09, "RPBE": 6.43, "optB86b-vdW": 6.57}, "vacancy's formation energy, eV": {"against pure Ti": {"r²SCAN": 6.41, "PBEsol": 5.79, "RPBE": 5.31, "optB86b-vdW": 6.27}, "Ti-rich (where C vacancies cost nothing)": {"r²SCAN": 5.12, "PBEsol": 4.61, "RPBE": 4.05, "optB86b-vdW": 5.2}, "C-rich": {"r²SCAN": 4.32, "PBEsol": 3.94, "RPBE": 3.55, "optB86b-vdW": 4.34}}, "activation energy with equilibrium vacancies, eV": {"Ti-rich (where C vacancies cost nothing)": {"r²SCAN": 10.93, "PBEsol": 10.83, "RPBE": 9.65, "optB86b-vdW": 10.9}, "C-rich": {"r²SCAN": 10.13, "PBEsol": 10.16, "RPBE": 9.15, "optB86b-vdW": 10.04}}, "the lone vacancy": "It rebuilds itself, which gains 3.09 eV in r²SCAN with the quicker settings. Empty or shared sites: Ti, C, C. An atom of C lies off the sites, 1.49 Å from an atom of C. An atom of C lies off the sites, 1.49 Å from an atom of C.", "binding energy of the lowest pair, eV": {"r²SCAN": 0.82, "PBEsol": 0.86, "RPBE": 0.83, "optB86b-vdW": 0.87}, "activation energy at a fixed concentration of vacancies, eV": {"r²SCAN": 5.81, "PBEsol": 6.23, "RPBE": 5.6, "optB86b-vdW": 5.7}, "the path's highest hop that moves the guest": {"in which": "the guest moves 2.35 Å", "its top over the lowest pair, eV": {"r²SCAN": 6.63, "PBEsol": 7.09, "RPBE": 6.38, "optB86b-vdW": 6.57}}, "directions": "That barrier is for travel in all three dimensions.", "agreement": "r²SCAN, PBEsol, RPBE and optB86b-vdW put the migration barrier from 6.43 to 7.09 eV, a spread of 10% of r²SCAN's value."}, "rates": {"about": "Each is log₁₀ of a rate in s⁻¹, as ν exp(−E/kT) with that functional's energy. ν is 4.6 THz, the frequency in a sine-shaped well of the limiting hop's r²SCAN height, length and mass. That leaves out the entropy and the number of equivalent hops, which can add two or more decades, and an error of 0.1 eV is 0.75 decades at 400 °C.", "one pair's passages over the highest saddle": {"100 °C": {"r²SCAN": -76.8, "PBEsol": -83.1, "RPBE": -74.2, "optB86b-vdW": -76.1}, "400 °C": {"r²SCAN": -37.0, "PBEsol": -40.4, "RPBE": -35.5, "optB86b-vdW": -36.5}, "800 °C": {"r²SCAN": -18.5, "PBEsol": -20.6, "RPBE": -17.5, "optB86b-vdW": -18.2}}}, "the lowest form, in r²SCAN": {"form": "The guest is on a site of Ti, 0.13 Å from its centre. Empty or shared sites: C (2.3 Å from the guest), Ti (3.2 Å from the guest), C (5.0 Å from the guest). An atom of C (3.0 Å from the guest) lies off the sites, 1.48 Å from an atom of C. An atom of C (3.7 Å from the guest) lies off the sites, 1.49 Å from an atom of C.", "guest's nearest atoms' distances, Å": {"C": [2.11, 2.11, 2.15, 2.17, 2.25]}, "guest's Bader charge, e": 0.23, "guest's Bader volume, Å³": 17.2, "guest's moment, μB": 0.0, "relaxation volume, Å³": -2.3, "atoms around the guest (x y z from it, Å)": "C -0.01 -2.11 -0.11; C -0.01 0.08 2.11; C 2.14 0.08 -0.13; C -2.16 0.08 -0.11; C -0.07 2.22 -0.37; Ti -0.01 -2.07 2.05; Ti 2.15 0.08 2.06; Ti 2.15 -2.07 -0.11; Ti -2.17 0.06 2.07; Ti -2.16 -2.08 -0.11; C -0.55 2.36 -1.78; Ti -0.02 2.22 2.07; Ti 2.14 2.24 -0.11; Ti 0.00 -2.19 -2.28; Ti -2.23 2.24 -0.04; Ti -2.24 0.07 -2.25; Ti 2.23 0.06 -2.28"}, "the highest saddle, in r²SCAN": {"on a hop in which": "the guest moves 2.35 Å", "guest's nearest atoms' distances, Å": {"C": [1.87, 1.87, 2.13, 2.22]}, "guest's Bader charge, e": 0.63, "guest's Bader volume, Å³": 14.6, "guest's moment, μB": 0.0, "relaxation volume, Å³": 8.7, "atoms around the guest (x y z from it, Å)": "C -0.34 -1.31 -1.29; C -0.34 1.26 1.34; C 1.63 0.96 -0.97; C 1.69 -1.01 1.03; Ti 1.91 1.16 1.21; Ti 1.91 -1.21 -1.17; C -2.16 -1.17 1.12; C -1.07 -1.93 1.57; C -2.48 1.03 -1.04; Ti -2.47 1.11 1.10; Ti -2.49 -1.09 -1.14; C -0.43 -3.10 1.14"}, "path": {"about": "Energies here are r²SCAN's with the quicker settings, over form A, which is the lowest with the final ones. These hops can be repeated without end, and each round advances the guest by 1.53 Å along [1 -1 0] on average.", "forms": {"A": {"energy, eV": 0.0, "form": "The guest is on a site of Ti, 0.13 Å from its centre. Empty or shared sites: C (2.3 Å from the guest), Ti (3.2 Å from the guest), C (5.0 Å from the guest). An atom of C (3.0 Å from the guest) lies off the sites, 1.48 Å from an atom of C. An atom of C (3.7 Å from the guest) lies off the sites, 1.49 Å from an atom of C."}, "B": {"energy, eV": 0.96, "form": "The guest is on a site of Ti, 0.15 Å from its centre. Empty or shared sites: C (2.3 Å from the guest), Ti (3.1 Å from the guest). An atom of C (4.0 Å from the guest) lies off the sites, 1.49 Å from an atom of C."}, "C": {"energy, eV": 4.78, "form": "The guest is on a site of Ti, 0.04 Å from its centre. Empty or shared sites: C (2.2 Å from the guest), Ti (4.3 Å from the guest). An atom of C (4.6 Å from the guest) lies off the sites, 1.38 Å from an atom of C."}, "D": {"energy, eV": 0.84, "form": "The guest is on a site of Ti, 0.03 Å from its centre. Empty or shared sites: C (2.2 Å from the guest), Ti (4.4 Å from the guest). An atom of C (5.0 Å from the guest) lies off the sites, 1.49 Å from an atom of C."}, "E": {"energy, eV": 0.86, "form": "The guest is on a site of Ti, 0.07 Å from its centre. Empty or shared sites: C (2.2 Å from the guest), Ti (3.1 Å from the guest). An atom of C (3.3 Å from the guest) lies off the sites, 1.47 Å from an atom of C."}, "F": {"energy, eV": 3.26, "form": "The guest is on a site of Ti, 0.13 Å from its centre. Empty site: Ti (2.9 Å from the guest)."}, "G": {"energy, eV": 4.82, "form": "The guest is on a site of Ti, 0.68 Å from its centre. Empty or shared sites: Ti (2.4 Å from the guest), C (2.7 Å from the guest). An atom of C (2.0 Å from the guest) lies off the sites, 1.48 Å from an atom of C."}, "H": {"energy, eV": 1.97, "form": "The guest is on a site of Ti, 0.07 Å from its centre. Empty or shared sites: Ti (3.0 Å from the guest), C (4.8 Å from the guest). An atom of C (4.0 Å from the guest) lies off the sites, 1.4 Å from an atom of C."}, "I": {"energy, eV": 2.12, "form": "The guest is on a site of Ti, 0.01 Å from its centre. Empty or shared sites: Ti (3.1 Å from the guest), C (4.8 Å from the guest), C (4.8 Å from the guest). An atom of C (3.9 Å from the guest) lies off the sites, 1.36 Å from an atom of C. An atom of C (3.9 Å from the guest) lies off the sites, 1.36 Å from an atom of C."}, "J": {"energy, eV": 1.46, "form": "The guest is on a site of Ti, 0.11 Å from its centre. Empty or shared sites: Ti (3.0 Å from the guest), C (4.7 Å from the guest). An atom of C (3.2 Å from the guest) lies off the sites, 1.47 Å from an atom of C."}}, "hops": [{"from": "A", "to": "B", "in which": "an atom of C moves 1.91 Å", "top, eV": 1.98}, {"from": "B", "to": "C", "in which": "an atom of Ti moves 3.03 Å", "top, eV": 5.59}, {"from": "C", "to": "D", "in which": "an atom of C moves 1.98 Å and an atom of C moves 1.82 Å", "top, eV": 6.52}, {"from": "D", "to": "C", "in which": "an atom of C moves 1.98 Å and an atom of C moves 1.82 Å", "top, eV": 6.52}, {"from": "C", "to": "B", "in which": "an atom of Ti moves 3.03 Å", "top, eV": 5.59}, {"from": "B", "to": "E", "in which": "an atom of C moves 1.18 Å", "top, eV": 1.55}, {"from": "E", "to": "F", "in which": "an atom of C moves 2.87 Å", "top, eV": 5.01}, {"from": "F", "to": "G", "in which": "an atom of C moves 1.89 Å", "top, eV": 5.96}, {"from": "G", "to": "H", "in which": "the guest moves 2.35 Å", "top, eV": 6.66}, {"from": "H", "to": "I", "in which": "an atom of C moves 1.69 Å", "top, eV": 2.95}, {"from": "I", "to": "J", "in which": "an atom of C moves 1.63 Å and an atom of C moves 1.05 Å", "top, eV": 2.92}, {"from": "J", "to": "A", "in which": "an atom of C moves 1.99 Å", "top, eV": 2.2}]}, "run_times": ["r²SCAN relaxation of the perfect supercell, in our DFT code (128 atoms): 61 s on 16 vCPUs (AMD EPYC).", "r²SCAN single points at the full cutoff, on the fine mesh with a search for lower electronic states, and on the coarse mesh, in our DFT code, 2 runs (127 to 128 atoms): 764 to 1,262 s each on 32 vCPUs (AMD EPYC, Intel Xeon).", "single points in PBEsol, RPBE, optB86b-vdW, in our DFT code, 2 runs (127 to 128 atoms): 236 to 660 s each on 8 vCPUs (AMD EPYC, Intel Xeon).", "relaxations of a reference crystal or molecule in each functional, in our DFT code, 8 runs (1 to 8 atoms): 8 to 30 s each on 8 vCPUs (AMD EPYC).", "a search for forms and paths with the learned potential PET-OMat-S 1.0, which only proposes structures (127 atoms): 2,697 s on 8 vCPUs (Intel Xeon).", "a stretch of the search for the lowest path, which is many r²SCAN relaxations and elastic bands, in our DFT code, 2 runs (127 atoms): 556 to 1,401 s each on one H100.", "a search for forms and paths with the learned potential PET-MAD-S 1.6, which only proposes structures (127 atoms): 11,873 s on 8 vCPUs (AMD EPYC).", "r²SCAN single points at the full cutoff, on the fine mesh with a search for lower electronic states, and on the coarse mesh, in our DFT code, 4 runs (127 to 128 atoms): 35 to 41 s each on one H100.", "single points in PBEsol, RPBE, optB86b-vdW, in our DFT code, 2 runs (127 to 128 atoms): 12 to 19 s each on one H100.", "a search for single sites' forms with the learned potential PET-OMat-S 1.0, which only proposes structures, 2 runs (127 to 128 atoms): 49 to 456 s each on 4 vCPUs (AMD EPYC, Intel Xeon).", "r²SCAN relaxations of one site, in our DFT code, 2 runs (127 to 128 atoms): 293 to 619 s each on 8 vCPUs (AMD EPYC, Intel Xeon Platinum 8488C)."]}